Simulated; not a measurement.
{"formula": "CuZr4S8", "space_group": "F-43m", "property": "optical response and colour of a metal", "method": {"name": "r²SCAN", "program": "dft", "known_error": "In our tests on 21 metals, its reflectance near 633 nm missed the measured one by 4 percentage points in the median, but by 19 to 28 in copper, TiN and AuAl₂, and in an earlier test by 38 in VN."}, "notes": ["The spectrum is that of independent particles, without local fields or spin–orbit coupling. The free electrons' damping isn't calculated, but taken as 0.1 eV. The transitions between bands are smeared by 0.1 eV, and their lifetimes, which would smooth peaks and dips, are left out.", "A reflectance is a flat surface's at normal incidence, and the colour is that of its mirror reflection in daylight. They and ε are means over polarisations. The film is free-standing and has that mean ε, and the sunlight is AM1.5G. The sphere is far smaller than the wavelength, and a value for a range is a mean over photon energy.", "The lowest plasmon is taken as the first energy at which ε₁ rises through zero with an ε₂ under 2, or under 5 if that zero is sharp. The strongest peak of energy loss can lie far higher."], "values": {"unscreened_plasma_energy_of_free_electrons_eV": 2.38, "lowest_plasmon_eV": 0.78, "interband_onset_eV": null, "width_of_clear_window_above_plasmon_eV": 0.32, "reflectance_percent": {"450 nm": 30, "550 nm": 36, "633 nm": 38, "650 nm": 36}, "permittivity_at_633_nm": {"ε1": 15, "ε2": 6.9}, "interband_ε2": {"0.5 eV": 1.4, "0.75 eV": 0.6, "1 eV": 0.97, "1.25 eV": 1.7, "1.5 eV": 1.4, "2 eV": 8.8, "3 eV": 6.7, "5 eV": 7.3}, "colour_CIELAB": {"L*": 67, "a*": 2, "b*": 7, "C*": 8}, "sunlight_absorbed_by_an_opaque_piece_percent": 70, "daylight_through_a_10_nm_film_percent": 40, "absorption_of_a_small_sphere_in_water_um2_per_um3": {"400 to 700 nm": 13, "700 to 1350 nm": 2.1}, "mean_interband_ε2_from_800_to_2500_nm": 1.1}, "structure": {"cell": {"a": 10.42}, "sites": [["Cu", "4a", 0, 0, 0], ["Zr", "16e", 0.3772, 0.3772, 0.3772], ["S", "16e", 0.1273, 0.1273, 0.1273], ["S", "16e", 0.6221, 0.6221, 0.6221]], "relaxed_in": "r²SCAN", "starting_structure": "a calculated one from the Materials Project"}, "ground_state": {"method": "r²SCAN", "program": "dft", "energy_above_hull_meV_per_atom": 0, "magnetic_order": "none"}, "notes_on_the_results": {"notes": ["With the transitions between bands, the lowest plasmon lies at 0.78 eV, where the mean ε₁ rises through zero and ε₂, with the free electrons' part, is 1.8.", "Up to 8 eV, the mean ε₂ of the transitions between bands has local peaks of 12 at 2.2 eV and 10 at 6.4 eV. It is already over 1 at 0.3 eV, the lowest energy that is looked at, so no onset is given. But it falls under 1 higher up. Counting only energies below 5 eV, it stays there longest from 0.56 eV, and that stretch ends at 1.10 eV. It stays under 1 from the plasmon up to 1.10 eV, which is a clear window of 0.32 eV.", "Between 0.5 and 5 eV, a small sphere of it in water absorbs with its most prominent peak at 0.69 eV, where its cross-section for each volume is 31 μm² per μm³ and ε is −3.2 + 2.3i. The sphere's plasmon needs ε₁ near −3.5 and a small ε₂.", "The remaining notes are on the crystal's structure and ground state.", "The ground state's Fermi level lies about 0.6 eV above a gap of about 0.5 eV, with 1 electron between them for every 13 atoms."]}, "run_times": {"this_property": ["r²SCAN single point with independent-particle optics (13 atoms, 6×6×6 k-mesh, 160 bands, k·p interpolation between the k-points): 58 s on 4 vCPUs (AMD EPYC)."]}}